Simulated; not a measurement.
{"formula": "KAlF4", "space_group": "P4/mbm", "property": "refractive index and optical absorption", "method": {"name": "r²SCAN by independent particles, moved to HSE06's gap, without excitons, local fields, phonons or spin–orbit coupling", "program": "dft", "known_error": "In our tests on 54 crystals with direct gaps over 1.2 eV, it missed the refractive index measured below the gap by 3% on average, while Abbe numbers were about a quarter too high, and absorption near the edge was often only half the measured."}, "notes": ["The onsets rest on HSE06's gap, which is too narrow in such halides, and leave out excitons, which lower a real edge and so take back part of that error. In our tests on five, that gap lay from 1.5 eV under the measured edge of absorption to 0.3 above it.", "The remaining notes are on the crystal's structure and ground state.", "The gap of a halide in r²SCAN is typically 25 to 35% too narrow, by our tests."], "values": {"refractive_index_at_long_wavelengths": 1.38, "electronic_permittivity": 1.92, "refractive_index_at_589_nm": 1.39, "refractive_index_at_589_nm_by_polarisation": {"across c": 1.39, "along c": 1.38}, "birefringence_at_long_wavelengths": 0.007, "birefringence_at_589_nm": 0.007, "abbe_number": 140, "onset_of_direct_absorption_at_1_per_μm_eV": 9.99, "onset_above_band_gap_eV": 0.45, "onset_of_direct_absorption_at_10_per_μm_eV": 10.57, "direct_absorption_at_589_nm_per_μm": 0, "efficiency_of_an_ideal_solar_cell_0.5_μm_thick_by_direct_absorption_percent": 0.0}, "structure": {"cell": {"a": 5.023, "c": 6.17}, "sites": [["K", "2c", 0, 0.5, 0.5], ["Al", "2a", 0, 0, 0], ["F", "4e", 0, 0, 0.2866], ["F", "4g", 0.1942, 0.6942, 0]], "relaxed_in": "r²SCAN", "starting_structure": "a measured one from the Crystallography Open Database"}, "ground_state": {"method": "r²SCAN", "program": "dft", "energy_above_hull_meV_per_atom": 0, "magnetic_order": "none"}, "notes_on_the_results": {"notes": ["Every transition is moved up by 1.36 eV, which makes the least direct gap 9.57 eV, as in HSE06. The band gap in HSE06 is 9.54 eV, and without phonons nothing is absorbed between the two.", "The transition across r²SCAN's least direct gap, at Γ, is forbidden or nearly so: its Kane energy 2|p|²/m is under 0.01 eV. The first transition at that point whose mean Kane energy is 1 eV or more lies 0.40 eV higher.", "Direct absorption that is under 1 per μm, but can still matter in a thick piece, begins at the least direct gap of 9.57 eV.", "The polarisations' onsets lie close together: their spread, from where one reaches 1 per μm to where all do, is 0.08 eV.", "Up to 17 eV, the mean ε₂, smoothed, has peaks of 1.3 at 13.7 eV, 1.1 at 15.8 eV and 1.1 at 16.8 eV."]}, "run_times": {"this_property": ["HSE06 single point (12 atoms, 32 k-points): 4 s on 16 vCPUs (AMD EPYC).", "r²SCAN single point with independent-particle optics, 2 runs (12 atoms, 96 k-points): 5 s (1 k-point for the optics, 29 empty bands) and 83 s (42 empty bands) on 4 vCPUs (AMD EPYC).", "Together these used 6.9 vCPU-minutes."]}}